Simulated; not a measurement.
{"formula": "ZnTe", "space_group": "P6_3mc", "property": "point defect", "of": {"defect": "Ho on Zn's site", "site": ["Zn", "2b", "1/3", "2/3", 0.3752]}, "method": {"name": "HSE06 supercell at one k-point, with the atoms held where r²SCAN+rVV10 left them after a search in PBEsol, and corrected for its size, with the 4f electrons of Ho held in the core, as many as Ho³⁺ has", "program": "VASP 6.6.1, with our DFT code for the band gap and the permittivities, and pydefect 0.10.1 for the correction", "known_error": "This sort of defect wasn't checked systematically, but donors' levels deeper than 0.1 eV were 0.3 eV from measured ones on average, and anion vacancies' 0.5 eV; any level at which the 4f shell of Ho gains or loses an electron is missing, and so is any charge that needs one."}, "notes": ["Charges from +1 to −1 were calculated, in a supercell of 112 atoms whose images lie 11.4 Å apart. There, at one mean-value k-point, away from Γ, VASP relaxed 14 defect structures with PBEsol, and then, with r²SCAN+rVV10, the best at each charge that the defect held. A relaxation stops, often at its first step in the second functional, once it is predicted to gain under 4 meV more in the first or 8 meV in the second, and that gain is counted. One that runs out of steps may have up to 50 meV left. The size correction (after Kumagai and Oba) uses a static permittivity of 10.2 to 10.3 by axis. Of three sites it is on the one that is lowest at a charge of +1, by 0.02 and 0.06 eV in PBEsol. Its other charges were started only there, and on another site its levels may differ. Of the four sites that Zn has, only three were calculated.", "The 4f electrons of Ho are held in the core, so any band edge, level or trapping that they would bring is left out.", "This Ho has its usual valence at a charge of +1, so at −1 the last electrons may be trapped on the host's atoms beside it. Only the nearest neighbours are listed, so longer bonds may be left out.", "The remaining notes are on the crystal's structure and ground state.", "A crystal with this formula and space group has been made, but this one began from another, predicted structure, and needn't have the same arrangement of atoms.", "The gap in r²SCAN+rVV10 is typically 20 to 30% too narrow, by our tests.", "With spin–orbit coupling a gap in r²SCAN+rVV10 is usually too narrow, so it needn't be nearer the real one than the gap without."], "caution": "Some of these results are doubtful; see the notes after them.", "structure": {"cell": {"a": 4.297, "c": 28.127}, "sites": [["Zn", "2a", 0, 0, 0], ["Zn", "2b", "1/3", "2/3", 0.1248], ["Zn", "2b", "1/3", "2/3", 0.3752], ["Zn", "2b", "1/3", "2/3", 0.7499], ["Te", "2a", 0, 0, 0.0936], ["Te", "2b", "1/3", "2/3", 0.2184], ["Te", "2b", "1/3", "2/3", 0.4687], ["Te", "2b", "1/3", "2/3", 0.8438]], "relaxed_in": "r²SCAN+rVV10", "starting_structure": "a guess, made by putting other elements into another crystal's structure, and relaxing or resizing it with learned potentials"}, "values": {"host_band_gap_eV": 2.33, "stable_charges": [1, -1], "transition_levels": [{"charges": "+1/-1", "above_valence_band_eV": 2.08, "below_conduction_band_eV": 0.24}]}, "ground_state": {"method": "r²SCAN+rVV10", "program": "our DFT code", "energy_above_hull_meV_per_atom": 0, "magnetic_order": "none"}, "notes_on_the_results": {"notes": ["VASP then ran HSE06 on four of the defect's structures and on the perfect cell, with the atoms held. Those are the states that were stable in r²SCAN or might become so, and the hybrid hasn't tested any other charge. The valence-band top is the perfect cell's highest level, moved by r²SCAN's step from its k-point to the true top, and the gap of 2.3 eV is HSE06's by our DFT code. These values leave out spin–orbit coupling, which narrows the ground state's gap by 0.27 eV.", "As the Fermi level rises through the gap, the defect's charge goes from +1 to −1. (+1/−1) lies 2.08 eV above the valence-band top and 0.24 eV below the conduction-band bottom. It takes more than one electron at once (negative U), and there the charge 0 lies 0.20 eV higher.", "Counting from the valence-band top, the study from r²SCAN+rVV10's energies, in the same gap, has (+1/−1) at 1.94 eV.", "At a charge of +1, it has 4 Te at 2.90 Å, where Zn had 4 Te at 2.63 Å. At a charge of −1, it has 2 Zn at 2.86 to 3.29 Å and 4 Te at 2.90 to 2.98 Å, where Zn had 4 Te at 2.63 Å, and lies 0.4 Å off the site, and one Zn atom has moved 1.5 Å towards the defect's site.", "Another form of this crystal is 1 meV per atom lower, so this one may be unstable to a distortion that this supercell can't hold."]}, "run_times": {"this_property": ["Our DFT code, r²SCAN single point, 2 runs (16 atoms): 14 s (27 k-points) and 42 s (162 k-points) on 4 vCPUs (AMD EPYC).", "Our DFT code, r²SCAN single point with band energies (16 atoms, 27 k-points, bands at 32 k-points): 18 s on 16 vCPUs (AMD EPYC).", "Our DFT code, r²SCAN single point with band energies (16 atoms, 27 k-points, bands at 3 k-points): 12 s on 4 vCPUs (AMD EPYC).", "Our DFT code, HSE06 single point with band energies (16 atoms, 27 k-points, bands at 1 k-point): 2.3 min on 16 vCPUs (Intel Xeon).", "Our DFT code, r²SCAN single point with band energies (16 atoms, 49 k-points, bands at 4 k-points): 15 s on 4 vCPUs (Intel Xeon).", "Our DFT code, r²SCAN DFPT Γ-point phonons, permittivity and Born charges with their ground state (16 atoms, 49 k-points, 200-point k-mesh for the density and further k-points of its own for the field's response): 2.6 min on 16 vCPUs (Intel Xeon).", "pydefect, finite-size charge corrections, 21 runs: 2 to 7 s each on 4 vCPUs (AMD EPYC), summing to 69 s.", "Its runs, timed or not, include those on the perfect crystal, and the semilocal search for the defect's structures."]}}